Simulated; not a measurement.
{"material": "amorphous SiO₂/largely crystalline HfO₂ with an oxide layer of 50% Yb and 50% Zr, at 3.6×10¹⁴ cations/cm²", "family": "thinner and thicker dipole layers between amorphous silica and largely crystalline hafnia", "design": {"dopant": "Zr", "codopant": "Yb", "share": 50, "cations": 4}, "added_cations_1e14_per_cm2": {"Yb": 1.81, "Zr": 1.81}, "method": "Learned potentials made this structure. NEP89 quenched the two films, and PET-MAD relaxed them, and then, with every mass set to 25 u, melted the middle of the stack at 5000 K, held it at 3200 K for 4.5 ps, cooled it to 1400 K in 9 ps and then to 100 K, and relaxed it. r²SCAN in VASP at 420 eV (PAW, Γ point, dipole correction) then relaxed it for up to 12 steps, towards 0.12 eV/Å. Atoms tagged 0 stayed where the potentials put them, and those tagged 2 moved as one body. A threshold shift is the vacuum step of a blank, which is the same stack with a layer of HfO₂, less this stack's. The learned potential is poor for open 4f shells, so it melted Lu in place of Yb, and only the DFT relaxation tells the two apart. There Yb is trivalent, with its 4f electrons held in the core, so their levels are left out of the gap. Our DFT code has no PAW file of Eu, Gd or Yb with 4f in the core, so VASP calculated these cells. The undoped ones are our DFT code's. The blank's layer has as many cations as this one. What HSE06 adds to the blank is taken from a blank with eight. No cell was tested for whether bonds still join the silica to the hafnia.", "check_against_measurements": "At this dose the method failed its check. With La, Al and Y, mean shifts from the blank were 0.165 V off, where predicting no shift gives 0.166, though the three came out in the measured order. From the stack with no layer, which wasn't the check's zero, they were 0.05 V off. The measured values were interpolated or scaled from other doses, and the other elements and quantities are unchecked at this one. No measured shift was compared for Yb. No measured shift was compared for Zr.", "limits": "There is no silicon channel, gate metal or fixed charge, and the layer was put at the interface by hand. The potentials have no explicit long-range electrostatics. PET-MAD's energies favour large dipoles more than r²SCAN's do, so it probably exaggerates differences between layers. The slab's free faces can set its gap. The melt's height is fixed by an assumed volume for each oxide, which the added thickness mostly repeats.", "note": "This is one small glass. Its step scatters from glass to glass by 0.6 to 1.2 V, depending on the layer, so only the mean of many is a prediction. A state's shares are of its weight inside VASP's PAW spheres, and another division would give other shares.", "zero_of_the_shifts": "The blank only adds HfO₂ to HfO₂, which should shift nothing, yet its vacuum step lies 0.21 ± 0.05 V from that of the stack with no layer, for an unknown cause. So the zero of these shifts is unsure by about that much, and those from the blank were mostly more negative than the measured ones. This layer's mean shift is negative from the blank and positive from the stack with no layer, so the calculation doesn't show which way it moves a threshold.", "threshold_shift_of_all_cells_V": {"mean": -0.121, "standard_error": 0.069, "cells": 128, "mean_from_the_stack_with_no_layer": 0.092}, "r2SCAN": {"vacuum_step_hafnia_less_silica_eV": -2.268, "slab_gap_eV": 3.837, "highest_filled_state_shares": {"O": 0.91, "Si": 0.01, "Hf": 0.01, "Zr": 0.0, "Yb": 0.07}, "lowest_empty_state_shares": {"O": 0.15, "Si": 0.0, "Hf": 0.85, "Zr": 0.01, "Yb": 0.0}, "threshold_shift_V": 0.726, "largest_force_left_eV_per_angstrom": 0.134, "dopants": {"Yb": {"effective_coordination_number": 5.09, "oxygen_bond_angstrom": 2.21, "share_of_its_oxygens_on_Si": 0.4, "share_of_its_oxygens_on_Hf": 0.6}, "Zr": {"effective_coordination_number": 5.07, "oxygen_bond_angstrom": 2.083, "share_of_its_oxygens_on_Si": 0.33, "share_of_its_oxygens_on_Hf": 0.75}}, "Si_O_Si_bridges": 42, "oxygens_on_one_Si": 12, "O_O_bonds": 0}, "structure_from_the_learned_potentials": {"cell_angstrom": [10.5, 10.5, 28.0], "elements": "O Si Si Si O O O Si O O O O O O O Si O O Si Si O O Si O O Si O O Si O Si O Si O Si O O O Si O O O O O Si Si O O O Si O O O O Si O O Si O O O O O Si O Si O Si Si Si O O O O O Hf O Hf O O Hf Hf Hf Hf Hf O O O Hf O O O O Hf O Hf O O O O O O O O O O O O O Hf O Hf Hf O Hf Hf O O O O Hf Hf O O O Hf O O Hf O Hf Hf Hf O O O Hf O O O O Hf O O O O O O Zr Yb O Yb O O Zr", "tags": "11101010011010101100010010001110100001111110111101101010100001010011101011112111111121212122222122121222122212212221111121112221112222112212212111111111111", "positions_angstrom": [[7.204, 9.767, 14.658], [6.634, 9.387, 10.508], [2.904, 3.602, 15.16], [6.634, 8.382, 7.512], [5.723, 1.052, 12.965], [3.826, 2.789, 8.827], [8.057, 9.843, 11.137], [9.465, 2.589, 8.28], [0.504, 2.255, 7.816], [7.021, 5.269, 11.295], [9.745, 9.205, 13.102], [0.215, 10.23, 7.773], [6.173, 7.955, 11.139], [9.564, 5.928, 6.092], [5.594, 0.127, 10.612], [0.152, 10.073, 6.138], [0.165, 3.479, 11.689], [9.19, 2.37, 9.84], [8.408, 1.641, 5.843], [4.251, 2.934, 7.287], [5.741, 6.997, 7.514], [5.411, 1.065, 15.468], [5.97, 5.375, 7.435], [7.142, 5.053, 6.371], [4.018, 4.045, 13.987], [5.689, 0.572, 6.105], [8.088, 7.968, 6.969], [10.138, 7.206, 8.403], [9.647, 2.264, 11.386], [3.933, 3.407, 16.536], [5.954, 4.396, 10.495], [8.391, 1.663, 7.478], [2.842, 2.461, 10.066], [6.766, 9.087, 8.954], [2.854, 0.858, 6.151], [1.548, 0.157, 5.478], [4.211, 0.313, 5.435], [1.684, 1.296, 9.882], [10.064, 7.233, 10.023], [4.546, 4.836, 11.323], [6.102, 2.791, 10.794], [6.927, 4.224, 13.854], [2.094, 3.894, 10.142], [4.683, 4.481, 6.988], [9.613, 9.733, 11.596], [5.814, 0.036, 14.272], [0.927, 7.299, 14.554], [10.194, 0.754, 11.585], [3.076, 2.492, 6.226], [7.332, 6.835, 11.53], [0.458, 5.992, 10.615], [6.43, 4.784, 8.87], [10.468, 8.716, 10.613], [9.149, 4.119, 7.883], [3.738, 5.232, 12.722], [2.651, 0.53, 7.761], [3.958, 6.679, 13.355], [9.586, 7.378, 6.869], [9.504, 0.503, 5.444], [8.792, 3.213, 5.444], [6.974, 1.133, 5.254], [3.739, 1.924, 11.312], [6.045, 9.573, 6.599], [5.32, 1.492, 11.449], [5.433, 1.809, 7.142], [8.686, 4.574, 6.389], [8.444, 2.517, 12.436], [8.326, 3.363, 13.807], [1.163, 4.655, 11.21], [1.196, 0.878, 8.395], [1.488, 9.749, 15.129], [10.424, 8.464, 5.972], [8.521, 2.61, 18.952], [8.522, 5.205, 18.972], [1.522, 3.18, 19.002], [8.547, 6.629, 17.399], [10.197, 1.338, 20.931], [3.327, 4.075, 18.645], [4.871, 7.957, 19.107], [10.204, 5.308, 17.103], [4.84, 1.462, 17.297], [10.15, 3.858, 18.54], [10.156, 9.255, 18.645], [6.7, 9.114, 18.625], [6.697, 5.118, 22.319], [7.317, 4.988, 16.784], [4.948, 9.07, 22.684], [4.837, 2.634, 19.065], [4.948, 7.702, 21.213], [2.877, 5.78, 17.901], [3.192, 3.867, 20.733], [6.697, 6.585, 20.925], [10.2, 3.867, 20.736], [10.196, 5.116, 22.322], [3.195, 1.338, 20.928], [8.535, 1.528, 16.83], [4.944, 3.82, 22.684], [1.449, 9.066, 22.685], [3.061, 0.615, 17.172], [10.196, 6.586, 20.929], [5.145, 10.37, 18.432], [1.449, 3.819, 22.696], [1.446, 1.009, 22.746], [8.447, 1.012, 22.745], [6.612, 2.613, 17.154], [8.443, 6.264, 22.743], [6.704, 3.865, 20.736], [4.948, 1.01, 22.738], [5.222, 5.143, 18.632], [4.947, 2.451, 21.212], [6.704, 9.114, 20.73], [1.229, 0.891, 16.244], [1.446, 7.701, 21.21], [1.446, 6.263, 22.743], [8.447, 7.703, 21.211], [0.09, 5.589, 15.136], [9.771, 0.168, 15.961], [10.02, 8.119, 17.094], [6.683, 7.754, 17.114], [1.445, 8.189, 19.124], [10.197, 10.363, 22.316], [2.973, 9.411, 18.48], [1.066, 0.044, 18.209], [9.587, 4.34, 14.041], [3.198, 6.587, 20.929], [6.699, 10.366, 22.315], [10.199, 9.115, 20.729], [10.289, 2.449, 17.038], [6.9, 4.03, 18.64], [8.42, 7.92, 19.116], [1.446, 2.454, 21.22], [8.449, 2.455, 21.218], [3.196, 10.362, 22.315], [8.452, 3.821, 22.694], [8.822, 6.966, 15.348], [1.9, 4.805, 15.397], [3.196, 5.115, 22.32], [6.7, 1.337, 20.925], [8.225, 10.39, 18.156], [4.948, 6.263, 22.746], [8.45, 9.069, 22.686], [4.583, 6.72, 17.489], [3.196, 9.114, 20.728], [3.401, 8.298, 16.852], [7.623, 7.07, 13.056], [8.138, 2.372, 15.078], [4.798, 9.234, 14.229], [8.539, 7.062, 10.47], [10.043, 8.806, 14.977], [6.567, 7.7, 14.655], [5.204, 6.023, 15.677], [2.971, 8.16, 14.676], [2.127, 5.057, 12.447], [2.127, 2.214, 15.039], [5.974, 4.14, 15.519]]}, "structure_after_r2SCAN": {"cell_angstrom": [10.5, 10.5, 28.0], "elements": "O Si Si Si O O O Si O O O O O O O Si O O Si Si O O Si O O Si O O Si O Si O Si O Si O O O Si O O O O O Si Si O O O Si O O O O Si O O Si O O O O O Si O Si O Si Si Si O O O O O Hf O Hf O O Hf Hf Hf Hf Hf O O O Hf O O O O Hf O Hf O O O O O O O O O O O O O Hf O Hf Hf O Hf Hf O O O O Hf Hf O O O Hf O O Hf O Hf Hf Hf O O O Hf O O O O Hf O O O O O O Zr Yb O Yb O O Zr", "tags": "11101010011010101100010010001110100001111110111101101010100001010011101011112111111121212122222122121222122212212221111121112221112222112212212111111111111", "positions_angstrom": [[7.597, 10.102, 14.387], [6.783, 9.477, 10.499], [3.098, 4.008, 15.066], [6.634, 8.382, 7.512], [5.817, 1.341, 12.997], [3.826, 2.789, 8.827], [8.246, 9.96, 11.005], [9.465, 2.589, 8.28], [0.504, 2.255, 7.816], [7.131, 5.353, 11.243], [9.935, 9.278, 13.026], [0.215, 10.23, 7.773], [6.393, 8.088, 11.259], [9.564, 5.928, 6.092], [5.754, 0.22, 10.687], [0.152, 10.073, 6.138], [0.226, 3.619, 11.62], [9.212, 2.381, 9.84], [8.408, 1.641, 5.843], [4.251, 2.934, 7.287], [5.741, 6.997, 7.514], [5.925, 1.227, 15.573], [5.97, 5.375, 7.435], [7.142, 5.053, 6.371], [4.216, 4.512, 13.937], [5.689, 0.572, 6.105], [8.088, 7.968, 6.969], [10.138, 7.206, 8.403], [9.722, 2.381, 11.366], [4.188, 3.867, 16.41], [6.014, 4.51, 10.479], [8.391, 1.663, 7.478], [2.871, 2.47, 10.075], [6.766, 9.087, 8.954], [2.854, 0.858, 6.151], [1.548, 0.157, 5.478], [4.211, 0.313, 5.435], [1.703, 1.321, 9.878], [10.202, 7.341, 10.018], [4.623, 5.058, 11.248], [6.122, 2.918, 10.79], [7.081, 4.224, 13.978], [2.197, 3.937, 10.159], [4.683, 4.481, 6.988], [9.78, 9.849, 11.534], [6.151, 0.328, 14.234], [1.218, 7.673, 14.552], [10.302, 0.892, 11.633], [3.076, 2.492, 6.226], [7.468, 6.884, 11.624], [0.659, 6.129, 10.563], [6.43, 4.784, 8.87], [10.635, 8.858, 10.512], [9.149, 4.119, 7.883], [3.801, 5.542, 12.594], [2.651, 0.53, 7.761], [3.912, 7.038, 13.102], [9.586, 7.378, 6.869], [9.504, 0.503, 5.444], [8.792, 3.213, 5.444], [6.974, 1.133, 5.254], [3.793, 1.946, 11.312], [6.045, 9.573, 6.599], [5.397, 1.612, 11.45], [5.433, 1.809, 7.142], [8.686, 4.574, 6.389], [8.54, 2.728, 12.402], [8.562, 3.561, 13.786], [1.268, 4.758, 11.171], [1.196, 0.878, 8.395], [1.789, 10.176, 15.031], [10.424, 8.464, 5.972], [8.792, 3.167, 18.812], [8.802, 5.724, 18.842], [1.829, 3.725, 18.909], [8.845, 7.14, 17.331], [10.513, 1.95, 20.8], [3.628, 4.596, 18.523], [5.198, 8.502, 19.015], [10.393, 5.716, 16.931], [5.197, 1.959, 17.202], [10.456, 4.358, 18.411], [10.475, 9.788, 18.464], [6.985, 9.655, 18.526], [7.013, 5.728, 22.188], [7.458, 5.664, 16.666], [5.264, 9.68, 22.553], [5.201, 3.204, 18.94], [5.264, 8.312, 21.082], [3.142, 6.286, 17.79], [3.508, 4.478, 20.602], [7.012, 7.196, 20.794], [10.516, 4.478, 20.606], [10.512, 5.727, 22.191], [3.51, 1.949, 20.797], [8.871, 1.987, 16.824], [5.26, 4.431, 22.553], [1.765, 9.677, 22.554], [3.396, 1.191, 17.06], [10.512, 7.197, 20.798], [5.424, 10.926, 18.413], [1.765, 4.43, 22.565], [1.762, 1.62, 22.615], [8.762, 1.624, 22.614], [6.893, 3.236, 16.928], [8.759, 6.875, 22.612], [7.02, 4.476, 20.605], [5.264, 1.622, 22.607], [5.483, 5.68, 18.493], [5.263, 3.062, 21.082], [7.02, 9.726, 20.599], [1.559, 1.31, 16.161], [1.762, 8.312, 21.08], [1.761, 6.874, 22.612], [8.763, 8.314, 21.08], [0.269, 5.977, 14.982], [10.127, 0.46, 16.198], [10.397, 8.489, 17.05], [6.998, 8.301, 17.026], [1.759, 8.753, 19.032], [10.513, 10.974, 22.186], [3.283, 10.003, 18.406], [1.456, 0.563, 18.162], [9.71, 4.697, 13.95], [3.514, 7.198, 20.798], [7.015, 10.977, 22.184], [10.515, 9.726, 20.598], [10.639, 2.88, 17.003], [7.167, 4.585, 18.488], [8.732, 8.478, 19.002], [1.762, 3.065, 21.089], [8.765, 3.066, 21.087], [3.512, 10.973, 22.184], [8.768, 4.432, 22.564], [9.134, 7.442, 15.274], [2.037, 5.144, 15.352], [3.512, 5.726, 22.189], [7.016, 1.948, 20.795], [8.474, 10.936, 18.146], [5.264, 6.874, 22.615], [8.766, 9.68, 22.556], [4.812, 7.296, 17.427], [3.512, 9.725, 20.597], [3.664, 8.856, 16.815], [7.622, 6.936, 13.192], [8.722, 2.488, 14.974], [5.148, 9.521, 14.251], [8.761, 7.165, 10.693], [10.393, 9.212, 14.926], [6.951, 8.104, 14.69], [5.259, 6.723, 15.535], [3.291, 8.473, 14.582], [2.211, 5.163, 12.43], [2.399, 2.591, 14.883], [6.059, 4.796, 15.466]]}, "run_times": ["melt and quench of 2 cells with the learned potential PET-MAD, 64 runs (155 atoms): 2,494 to 3,785 s each on 4 vCPUs (AMD EPYC, Intel Xeon).", "r²SCAN relaxation in VASP, 128 runs (155 atoms): 905 to 5,719 s each on 16 vCPUs (AMD EPYC, Intel Xeon).", "HSE06 single point in VASP, 4 runs (155 atoms): 1,157 to 1,692 s each on 16 vCPUs (AMD EPYC, Intel Xeon)."]}